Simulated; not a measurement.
{"subject": "A step of wet etching: the Si–C bond of Si(OH)₃–CH₂SiH₃, attacked in water by H₂O₂ with F⁻, as an oxidant, with 3 further water molecules", "context": "The cluster is a free molecule that stands for one site of SiC or SiCO, with no lattice to hold it. The etchant is met in buffered HF with H₂O₂. Clusters and etchants are crossed systematically, so this needn't be a workable etch, and one step's rate isn't a film's etch rate.", "cluster_smiles": "O[Si:1](O)(O)[CH2:2][SiH3]", "etchant_smiles": "[OH:3][OH:4].[F-]", "numbered_atoms": "1 is the centre, 2 leaves it, and 3 or an atom like it attacks, and parts from 4. Protons on N, O, S and halogens are free to move, so the names are of the starting forms.", "total_charge": -1, "method": {"search": "A learned potential (OrbMol-v2), with a correction for the solvent that we fitted to DFT, searched at random for the complexes, intermediates and saddles, with protons passing directly or by way of the other molecules. It kept only paths on which the named etchant breaks the named bond, though a water may bind the centre too, and which leave the cluster's other bonds whole. So an attack by another of the molecules, on another bond or on a capping group may be faster. Most of that search ran on a quicker network that we taught to copy the potential, which then refined the lowest. All structures are closed shells, so no path by way of radicals, or of the solid's own electrons and holes, was searched.", "structures_and_vibrations": "B3LYP-D4 in PySCF, in a C-PCM continuum of water with SMD's radii (but at least 2 Å for metals), then converged the lowest candidates, followed each saddle downhill to both its ends by relaxations in short steps, and gave the vibrations, by differences of its forces. Its basis is def2-SVP on H to F, and def2-TZVP on heavier atoms without the main groups' f functions, with diffuse functions on N, chalcogens and halogens. Every structure, vibration and energy here is from DFT or beyond. ", "energies": "Final energies are single points by PySCF, in the def2-TZVPD basis with density fitting, in SMD's continuum of water at 25 °C, with SMD18's radii for Br and I and at least 2 Å for each metal. Elements past Kr have def2's scalar-relativistic core potentials, and there is no other relativity, no spin–orbit coupling and no counterpoise correction. The second continuum is C-PCM, with 1.2 times the van der Waals radii (1.32 Å for H, and at least 2.4 Å for metals) and no surface tensions. The values in a vacuum are on the same structures. There most ions with two or more negative charges don't bind their last electrons, which only the basis holds in. CCSD(T) is a composite estimate of its basis limit in a vacuum, with ωB97M-V's solvation energy added: Hartree–Fock in quadruple zeta, MP2's correlation extrapolated from triple and quadruple zeta (both by PySCF), and Psi4's DLPNO-CCSD(T) less its local MP2 in triple zeta, with its normal cut-offs, but for a tight one on pairs and looser ones on triples. The bases are jun-cc-pV(n+d)Z for H, B to F and Al to Cl, cc-pwCVnZ for the d block, and aug-cc-pwCVnZ less its highest diffuse shell for the heavier p block, with core potentials from Cu on. The d block's outer cores and the heavier p block's d shells are correlated, and other cores are frozen. On 14 small reactions of ours, the local approximation was 0.014 eV (0.6% of their mean size) from canonical CCSD(T) on average, and at most 0.04 eV (3%), and bound every complex a little too weakly.", "charges_and_bond_orders": "Charges, Wiberg's bond orders (both in intrinsic atomic orbitals) and frontier levels are ωB97M-V's in SMD. Atoms are numbered by their lines in that point's own structure, and angles are in degrees.", "free_energies": "A free energy adds to each method's energy the zero-point and thermal terms of a rigid rotor and harmonic oscillator, with Grimme's free-rotor entropy for soft modes, at 1 mol/L. Each state is the lowest arrangement that was found for it, with no symmetry number or entropy of conformers, so values are for one bond. Changes of conformer and of hydrogen bonds, the moves of protons away from an intermediate's centre or within the reactants' and products' complexes, and a metal's uptake of water are all taken to be fast.", "barriers_and_rates": "The barrier is the largest rise in free energy along the path, from the separate reactants, their complex, or any intermediate that is reached before that rise's top. B3LYP-D4, with estimated thermal terms, judges which minima off the path are so reached. But where such a minimum seemed deep enough to raise the barrier, and its way in lay within about 30 kJ/mol of that top, ωB97M-V at 25 °C settles it for all methods. Every method's barrier is along the path that is lowest by ωB97M-V, which needn't be its own lowest. Rates are Eyring's, with no tunnelling or recrossing. The continuum is that of pure water at 25 °C at every temperature, which is a rough stand-in for a hot or concentrated bath, and its own entropy is counted in the energy. Bringing molecules together costs a gas's entropy here, so a barrier from the separate reactants probably grows too fast with temperature, by roughly 15 kJ/mol in 100 K, and these rates give no reliable activation energy."}, "known_errors": "These calculations missed their check against measurements, in every method. On 31 measured rates of molecules in water, ωB97M-V's barriers are 13 kJ/mol (17%) off on average, which is over a hundredfold in rate. It orders 49 of 53 clearly different pairs of molecules' rates rightly, but its differences are about as far off as the measured ones are large. Against 19 etch rates of Si, Ge and their compounds, each taken as one site's barrier, it's 27 kJ/mol (30%) off, and orders only 16 of 21 clear pairs rightly, so it doesn't predict selectivities. Its 22 activation energies are 30 kJ/mol (51%) too low on average. No molecule tested an oxidation, fluoride's attack on Si, or any bond of Si or Ge but Si–O, and nothing tested HfO₂, ZrO₂, a low-k film or any III–V compound but AlN. In our oxidations by peroxides, ωB97M-V is on average 14 kJ/mol (about 12% of the barrier) above CCSD(T) at 100 highest saddles whose O–O is over 1.7 Å, by up to 49, but on average level with it at 292 shorter ones. So a barrier with a long O–O is probably too high, and its choice between two mechanisms with unlike O–O lengths is unreliable. The products' complex is the lowest oxidised form that was found, which may lie further steps beyond the last saddle. In our own tests, three new searches in place of the one, with an earlier and less thorough way of following them up, moved 102 barriers by 4 kJ/mol (6%) on average, 13 of them by over 10, and by at most 26. Converging and vibrating the structures again in a triple-zeta basis on every atom moved 21 smaller cases' barriers by 1.2 kJ/mol (1.4%) on average, and by at most 4. The forces leave out the grid's response. Adding it, on a finer grid, moved 34 structures' free energies by 0.3 kJ/mol on average (0.4% of a typical barrier), and by at most 3.", "separate_reactants": {"about": "The zero of every level is the cluster alone at 1 mol/L, and the etchant together with its waters at 1 mol/L, each in the continuum. That leaves out the coming together of F⁻ and H₂O₂ from a dilute bath, whose free energy is −6 kJ/mol by ωB97M-V at 1 mol/L, from three waters round each. The etchant's waters are arranged as in a further search, for forms with fewer hydrogen bonds, whose softer vibrations lower the free energy. ", "cluster": {"centre": "Si2", "centre's_charge": 1.86, "centre's_neighbours": [{"atoms": "Si2–C5", "group": "CH₂(Si), which leaves", "length_ang": 1.842, "bond_order": 0.78, "charge": -1.14}, {"atoms": "Si2–O1", "group": "OH", "length_ang": 1.65, "bond_order": 0.75, "charge": -0.92, "hydrogen_bonds_accepted": 0, "angle_from_the_leaving_atom": 107}, {"atoms": "Si2–O3", "group": "OH", "length_ang": 1.645, "bond_order": 0.75, "charge": -0.92, "hydrogen_bonds_accepted": 0, "angle_from_the_leaving_atom": 108}, {"atoms": "Si2–O4", "group": "OH", "length_ang": 1.652, "bond_order": 0.75, "charge": -0.91, "hydrogen_bonds_accepted": 0, "angle_from_the_leaving_atom": 115}], "highest_filled_eV": -10.857, "lowest_empty_eV": 0.716}, "etchant_with_its_waters": {"molecules": "H₂O₂ + F⁻ + 3 H₂O", "highest_filled_eV": -10.671, "imaginary_modes_counted_as_real_per_cm": ["10i"]}}, "mechanism": "oxidation in several steps", "lowest_path_found": [{"point": "the reactants' complex", "molecules": "Si₂CH₈O₃ + H₂O₂ + F⁻ + 3 H₂O", "free_energy_at_25_C_kJ_per_mol": {"ωB97M-V": 21.1, "PBE0-D3(BJ)": 11.4, "r²SCAN-D4": 7.3, "LC-ωPBE-D3(BJ)": 24.1, "ωB97M-V in C-PCM": 9.6}, "energy_without_thermal_terms_by_ωB97M-V_kJ_per_mol": -64.7, "centre": "Si2", "centre's_charge": 1.82, "centre's_neighbours": [{"atoms": "Si2–C5", "group": "CH₂(Si), which leaves", "length_ang": 1.848, "bond_order": 0.78, "charge": -1.13}, {"atoms": "Si2–O1", "group": "OH", "length_ang": 1.641, "bond_order": 0.77, "charge": -0.94, "hydrogen_bonds_accepted": 0, "angle_from_the_leaving_atom": 109}, {"atoms": "Si2–O3", "group": "OH", "length_ang": 1.655, "bond_order": 0.73, "charge": -0.91, "hydrogen_bonds_accepted": 1, "angle_from_the_leaving_atom": 110}, {"atoms": "Si2–O4", "group": "OH", "length_ang": 1.646, "bond_order": 0.76, "charge": -0.94, "hydrogen_bonds_accepted": 0, "angle_from_the_leaving_atom": 108}]}, {"point": "saddle 1", "what": "Between the two ends of its descents, Si2–O8 forms and H22 moves from O8 to F9.", "unstable_mode_per_cm": "106i", "that_mode_mostly_changes": ["Si2–O8", "F9–H22", "O8–H22"], "free_energy_at_25_C_kJ_per_mol": {"ωB97M-V": 81.4, "PBE0-D3(BJ)": 84.2, "r²SCAN-D4": 76.1, "LC-ωPBE-D3(BJ)": 85.7, "ωB97M-V in C-PCM": 78.0}, "energy_without_thermal_terms_by_ωB97M-V_kJ_per_mol": 5.4, "note": "By ωB97M-V, with the thermal terms, it lies under a neighbouring minimum, and so is no barrier from that side.", "centre": "Si2", "centre's_charge": 1.77, "centre's_neighbours": [{"atoms": "Si2–C5", "group": "CH₂(Si), which leaves", "length_ang": 1.863, "bond_order": 0.77, "charge": -1.12}, {"atoms": "Si2–O1", "group": "OH", "length_ang": 1.684, "bond_order": 0.69, "charge": -0.86, "hydrogen_bonds_accepted": 1, "angle_from_the_leaving_atom": 121}, {"atoms": "Si2–O3", "group": "OH", "length_ang": 1.724, "bond_order": 0.63, "charge": -0.89, "hydrogen_bonds_accepted": 1, "angle_from_the_leaving_atom": 97}, {"atoms": "Si2–O4", "group": "OH", "length_ang": 1.681, "bond_order": 0.69, "charge": -0.87, "hydrogen_bonds_accepted": 1, "angle_from_the_leaving_atom": 119}, {"atoms": "Si2–O8", "group": "OH(O)", "length_ang": 2.08, "bond_order": 0.29, "charge": -0.42, "hydrogen_bonds_accepted": 0, "angle_from_the_leaving_atom": 84}], "other_changing_bonds": [{"atoms": "O8–H22", "length_ang": 1.138, "bond_order": 0.49}, {"atoms": "F9–H22", "length_ang": 1.218, "bond_order": 0.34}]}, {"point": "intermediate 1", "what": "an adduct", "molecules": "Si₂CH₉O₅⁻ + HF + 3 H₂O", "free_energy_at_25_C_kJ_per_mol": {"ωB97M-V": 82.4, "PBE0-D3(BJ)": 84.0, "r²SCAN-D4": 74.2, "LC-ωPBE-D3(BJ)": 88.5, "ωB97M-V in C-PCM": 74.4}, "energy_without_thermal_terms_by_ωB97M-V_kJ_per_mol": 0.1, "centre": "Si2", "centre's_charge": 1.77, "centre's_neighbours": [{"atoms": "Si2–C5", "group": "CH₂(Si), which leaves", "length_ang": 1.879, "bond_order": 0.73, "charge": -1.11}, {"atoms": "Si2–O1", "group": "OH", "length_ang": 1.692, "bond_order": 0.69, "charge": -0.87, "hydrogen_bonds_accepted": 1, "angle_from_the_leaving_atom": 123}, {"atoms": "Si2–O3", "group": "OH", "length_ang": 1.762, "bond_order": 0.58, "charge": -0.9, "hydrogen_bonds_accepted": 1, "angle_from_the_leaving_atom": 93}, {"atoms": "Si2–O4", "group": "OH", "length_ang": 1.696, "bond_order": 0.67, "charge": -0.87, "hydrogen_bonds_accepted": 1, "angle_from_the_leaving_atom": 119}, {"atoms": "Si2–O8", "group": "O(O)", "length_ang": 1.902, "bond_order": 0.41, "charge": -0.47, "hydrogen_bonds_accepted": 1, "angle_from_the_leaving_atom": 85}]}, {"point": "saddle 2", "what": "Between the two ends of its descents, C5–O8 forms, Si2–C5 breaks, O7–O8 breaks and H21 moves from F9 to O7.", "unstable_mode_per_cm": "586i", "that_mode_mostly_changes": ["O7–O8", "F9–H21", "O7–H21", "C5–O8"], "free_energy_at_25_C_kJ_per_mol": {"ωB97M-V": 173.5, "PBE0-D3(BJ)": 158.9, "r²SCAN-D4": 113.8, "LC-ωPBE-D3(BJ)": 201.6, "ωB97M-V in C-PCM": 165.0}, "energy_without_thermal_terms_by_ωB97M-V_kJ_per_mol": 86.1, "centre": "Si2", "centre's_charge": 1.79, "centre's_neighbours": [{"atoms": "Si2–C5", "group": "CH₂(Si), which leaves", "length_ang": 2.046, "bond_order": 0.49, "charge": -1.0}, {"atoms": "Si2–O1", "group": "OH", "length_ang": 1.677, "bond_order": 0.7, "charge": -0.92, "hydrogen_bonds_accepted": 0, "angle_from_the_leaving_atom": 91}, {"atoms": "Si2–O3", "group": "OH", "length_ang": 1.691, "bond_order": 0.67, "charge": -0.9, "hydrogen_bonds_accepted": 1, "angle_from_the_leaving_atom": 91}, {"atoms": "Si2–O4", "group": "OH", "length_ang": 1.725, "bond_order": 0.63, "charge": -0.91, "hydrogen_bonds_accepted": 1, "angle_from_the_leaving_atom": 169}, {"atoms": "Si2–O8", "group": "O(O)", "length_ang": 1.729, "bond_order": 0.59, "charge": -0.5, "hydrogen_bonds_accepted": 1, "angle_from_the_leaving_atom": 72}], "other_changing_bonds": [{"atoms": "C5–O8", "length_ang": 2.237, "bond_order": 0.22}, {"atoms": "O7–O8", "length_ang": 1.686, "bond_order": 0.71}, {"atoms": "O7–H21", "length_ang": 1.117, "bond_order": 0.52}, {"atoms": "F9–H21", "length_ang": 1.252, "bond_order": 0.32}]}, {"point": "the products' complex", "molecules": "Si₂CH₈O₄ + F⁻ + 4 H₂O", "free_energy_at_25_C_kJ_per_mol": {"ωB97M-V": -288.6, "PBE0-D3(BJ)": -285.9, "r²SCAN-D4": -295.8, "LC-ωPBE-D3(BJ)": -280.7, "ωB97M-V in C-PCM": -293.7}, "energy_without_thermal_terms_by_ωB97M-V_kJ_per_mol": -379.2, "centre": "Si2", "centre's_charge": 1.92, "centre's_neighbours": [{"atoms": "Si2–C5", "group": "CH₂(O)(Si), which leaves", "length_ang": 2.758, "bond_order": 0, "charge": -0.42}, {"atoms": "Si2–O1", "group": "OH", "length_ang": 1.626, "bond_order": 0.78, "charge": -0.94, "hydrogen_bonds_accepted": 0}, {"atoms": "Si2–O3", "group": "OH", "length_ang": 1.622, "bond_order": 0.79, "charge": -0.95, "hydrogen_bonds_accepted": 0}, {"atoms": "Si2–O4", "group": "OH", "length_ang": 1.64, "bond_order": 0.74, "charge": -0.91, "hydrogen_bonds_accepted": 0}, {"atoms": "Si2–O8", "group": "O(C)", "length_ang": 1.65, "bond_order": 0.68, "charge": -0.74, "hydrogen_bonds_accepted": 1}]}], "barrier": {"at_25_C_kJ_per_mol": {"ωB97M-V": 173.5, "PBE0-D3(BJ)": 158.9, "r²SCAN-D4": 113.8, "LC-ωPBE-D3(BJ)": 201.6, "ωB97M-V in C-PCM": 165.0}, "range_over_the_methods_kJ_per_mol": 87.8, "that_range_as_percent_of_ωB97M-V's_barrier": 51, "by_ωB97M-V_it_runs": "from the separate reactants to saddle 2", "its_parts_by_ωB97M-V_kJ_per_mol": {"energy_in_a_vacuum": 6.4, "the_continuum": 79.6, "zero_point_energy": 13.4, "thermal_enthalpy": -11.5, "minus_T_times_entropy": 85.5}, "the_same_rise_by_the_structures'_B3LYP-D4_kJ_per_mol": 160.2}, "rates": [{"celsius": 25, "barrier_by_ωB97M-V_kJ_per_mol": 173.5, "log10_of_the_rate_per_second_with_1_mol_per_L_of_etchant_with_its_parts_together": {"ωB97M-V": -17.6, "PBE0-D3(BJ)": -15.1, "r²SCAN-D4": -7.1, "LC-ωPBE-D3(BJ)": -22.5, "ωB97M-V in C-PCM": -16.1}}, {"celsius": 80, "barrier_by_ωB97M-V_kJ_per_mol": 188.2, "log10_of_the_rate_per_second_with_1_mol_per_L_of_etchant_with_its_parts_together": {"ωB97M-V": -15.0, "PBE0-D3(BJ)": -12.8, "r²SCAN-D4": -6.1, "LC-ωPBE-D3(BJ)": -19.1, "ωB97M-V in C-PCM": -13.7}}], "net_reaction": {"about": "That bond's reaction with the neutral reagent, between separate molecules in the continuum with no explicit water, each at 1 mol/L but for water, which is pure. The path's own products may differ from these, as by taking up water. Against eight measured equilibria, ωB97M-V's net reactions are 28 kJ/mol (109%) too favourable for the four in which HF replaces a borate's OH, and 6 (47%) off on average for the rest.", "smiles": "OO + O[Si](O)(O)C[SiH3] >> O + O[Si](O)(O)OC[SiH3]", "free_energy_at_25_C_kJ_per_mol": {"ωB97M-V": -306.9, "PBE0-D3(BJ)": -299.4, "r²SCAN-D4": -303.5, "LC-ωPBE-D3(BJ)": -303.7, "CCSD(T)": -315.1, "ωB97M-V in C-PCM": -308.7}, "energy_without_thermal_terms_by_ωB97M-V_kJ_per_mol": -322.5}, "other_saddles_or_held_points": {"about": "These are the structures' own B3LYP-D4 energies, with no thermal terms, above the reactants' complex. None is on the paths above.", "list": [{"between": ["the reactants' complex", "an adduct"], "is_a_saddle": true, "energy_kJ_per_mol": 55.2, "changing_bonds_ang": ["Si–F 2.22"]}]}, "starts_in_the_search": 6846, "series": ["Si–CH₂SiH₃, with OH or F on the centre, in which what changes is the number of F groups on the centre", "Si(OH)₃ bound to a bridging C, in which what changes is the group that leaves", "Si(OH)–CH₂SiH₃, with OH or CH₂SiH₃ on the centre, in which what changes is the number of CH₂SiH₃ groups on the centre", "Si(OH)₃ bound to SiH₃ through a bridge, in which what changes is the bridge", "Si(OH)₃–CH₂SiH₃ with each etchant"], "structures_ang": {"the separate cluster": ["O -1.089 -1.054 -1.231", "Si 0.405 -0.538 -0.759", "O 1.176 -1.625 0.206", "O 1.382 -0.367 -2.080", "C 0.154 1.007 0.211", "Si -0.851 0.900 1.792", "H -1.162 -1.797 -1.848", "H 1.518 -2.446 -0.178", "H 1.048 0.132 -2.840", "H -0.332 1.747 -0.449", "H 1.149 1.413 0.467", "H -0.219 -0.029 2.763", "H -0.950 2.239 2.430", "H -2.228 0.418 1.516"], "the reactants' complex": ["O -1.762 -0.262 -0.815", "Si -0.445 0.694 -0.607", "O -0.342 1.173 0.974", "O 0.945 -0.088 -1.016", "C -0.617 2.179 -1.692", "Si -0.496 1.913 -3.542", "O 1.958 -1.854 0.790", "O 2.847 -1.322 1.793", "F -0.074 -2.632 2.046", "O -1.229 -0.471 2.855", "O -1.640 -2.818 -0.011", "O 2.207 1.287 1.954", "H -1.716 -1.217 -0.531", "H -0.733 0.573 1.677", "H 1.348 -0.705 -0.355", "H -1.594 2.647 -1.479", "H 0.156 2.914 -1.404", "H -0.742 3.185 -4.273", "H -1.499 0.920 -4.010", "H 0.852 1.421 -3.928", "H 1.156 -2.177 1.329", "H 2.607 -0.351 1.823", "H -0.806 -1.337 2.583", "H -2.184 -0.626 2.803", "H -1.203 -3.379 -0.670", "H -1.027 -2.811 0.777", "H 1.288 1.332 1.590", "H 2.744 1.811 1.341"], "saddle 1": ["O -1.183 1.719 0.885", "Si -0.634 0.508 -0.150", "O -1.116 1.229 -1.640", "O -1.618 -0.852 -0.226", "C 1.176 0.348 -0.560", "Si 1.729 -1.350 -1.117", "O -1.136 -0.287 2.651", "O -0.090 -0.351 1.664", "F 1.789 0.426 2.855", "O -1.196 -3.378 0.818", "O 0.818 2.918 2.542", "O -0.200 0.404 -4.099", "H -1.698 2.423 0.461", "H -2.061 1.407 -1.754", "H -2.137 -0.918 -1.042", "H 1.805 0.632 0.299", "H 1.406 1.052 -1.376", "H 3.144 -1.314 -1.575", "H 0.902 -1.844 -2.250", "H 1.634 -2.345 -0.017", "H -1.499 0.609 2.478", "H 0.828 0.023 2.224", "H -0.239 -3.452 0.947", "H -1.321 -2.463 0.476", "H 1.279 2.070 2.735", "H 0.083 2.627 1.965", "H -0.516 0.681 -3.205", "H 0.051 -0.524 -3.987"], "intermediate 1": ["O -0.991 1.797 1.024", "Si -0.537 0.547 -0.022", "O -1.066 1.394 -1.474", "O -1.634 -0.732 -0.216", "C 1.220 0.341 -0.654", "Si 1.533 -1.303 -1.484", "O -0.909 -0.638 2.555", "O 0.070 -0.379 1.524", "F 2.015 0.112 2.784", "O -1.638 -2.967 1.286", "O 0.872 2.684 2.906", "O -0.209 1.138 -4.034", "H -1.360 2.563 0.562", "H -2.007 1.622 -1.511", "H -2.171 -0.670 -1.018", "H 1.959 0.438 0.157", "H 1.436 1.134 -1.388", "H 2.916 -1.376 -2.031", "H 0.599 -1.528 -2.620", "H 1.369 -2.437 -0.537", "H -1.191 -1.556 2.316", "H 1.157 -0.108 2.197", "H -0.855 -3.503 1.090", "H -1.645 -2.261 0.591", "H 1.417 1.879 2.996", "H 0.186 2.410 2.256", "H -0.508 1.201 -3.090", "H -0.026 0.196 -4.165"], "saddle 2": ["O -1.477 1.946 0.867", "Si -0.238 0.828 0.711", "O 0.757 0.582 2.057", "O 0.798 1.945 -0.098", "C -1.478 -0.681 1.322", "Si -2.846 -1.286 0.224", "O 0.652 -0.248 -1.942", "O -0.264 -0.375 -0.532", "F 2.792 0.277 -1.078", "O 2.874 -1.198 1.167", "O -0.136 2.204 -2.629", "O 0.981 -2.925 -0.027", "H -1.233 2.842 0.592", "H 1.407 1.291 2.182", "H 1.670 1.577 -0.342", "H -0.878 -1.516 1.708", "H -1.886 -0.117 2.179", "H -2.400 -2.403 -0.648", "H -3.383 -0.207 -0.647", "H -4.005 -1.801 1.014", "H 1.680 -0.024 -1.569", "H 0.289 0.601 -2.335", "H 2.179 -0.711 1.652", "H 2.963 -0.675 0.335", "H 0.147 2.374 -1.695", "H -1.095 2.351 -2.638", "H 0.405 -2.173 -0.261", "H 1.725 -2.474 0.430"], "the products' complex": ["O -0.449 1.318 1.794", "Si -0.766 1.317 0.199", "O 0.437 1.868 -0.739", "O -2.073 2.303 0.083", "C -2.022 -1.138 0.247", "Si -3.615 -1.240 -0.768", "O 0.427 -0.998 -2.598", "O -1.108 -0.200 -0.353", "F 2.389 0.267 -1.183", "O 1.917 0.295 2.479", "O 1.794 -1.670 0.532", "O 3.648 1.592 0.721", "H 0.433 0.954 2.093", "H 1.212 1.258 -0.932", "H -2.507 2.387 -0.778", "H -1.527 -2.124 0.275", "H -2.240 -0.863 1.293", "H -4.529 -2.240 -0.159", "H -3.293 -1.648 -2.159", "H -4.284 0.085 -0.800", "H 1.239 -0.586 -2.230", "H -0.233 -0.800 -1.903", "H 2.579 0.838 1.989", "H 1.861 -0.519 1.922", "H 2.025 -0.981 -0.144", "H 0.857 -1.858 0.374", "H 4.567 1.294 0.787", "H 3.263 1.088 -0.043"]}, "run_times": ["search by a learned potential (OrbMol-v2) plus a model of solvation (28 atoms): 709 s on 32 vCPUs (AMD EPYC).", "convergence of saddles, with the descents to their ends, by B3LYP-D4 in C-PCM water, in PySCF, 5 runs (28 atoms): 89 to 797 s each on 8 vCPUs (AMD EPYC, Intel Xeon).", "relaxation of the lowest candidates by B3LYP-D4 in C-PCM water, in PySCF, 3 runs (28 atoms): 381 to 504 s each on 8 vCPUs (AMD EPYC).", "vibrations by B3LYP-D4 in C-PCM water, in PySCF, 6 runs (15 to 28 atoms): 154 to 1,443 s each on 16 vCPUs (AMD EPYC, Intel Xeon).", "search by a learned potential (OrbMol-v2) plus a model of solvation, 3 runs (14 to 15 atoms): 36 to 355 s each on 16 vCPUs (AMD EPYC, Intel Xeon).", "relaxation of the lowest candidates by B3LYP-D4 in C-PCM water, in PySCF, 5 runs (3 to 15 atoms): 17 to 429 s each on 4 vCPUs (AMD EPYC).", "vibrations by B3LYP-D4 in C-PCM water, in PySCF, 4 runs (3 to 14 atoms): 7 to 440 s each on 4 vCPUs (AMD EPYC).", "search by a learned potential (OrbMol-v2) plus a model of solvation, 2 runs (3 to 4 atoms): 10 to 60 s each on 4 vCPUs (AMD EPYC).", "def2-TZVPD single points in PySCF, in four functionals in SMD water, and in ωB97M-V also in C-PCM and a vacuum, 10 runs (3 to 28 atoms): 18 to 1,642 s each on 4 vCPUs (AMD EPYC, Intel Xeon)."]}